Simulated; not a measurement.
{"formula": "YNi(SO4)(OH)3", "space_group": "Pnma", "property": "effective masses", "method": {"name": "r²SCAN+U without spin–orbit coupling or phonons, as the bare bands' conductivity masses, averaged over each edge's carriers at 300 K", "program": "The DFT code and BoltzTraP2 26.3.1"}, "notes": ["A carrier's mass is the harmonic mean over directions.", "The distance to the next band is the least at one k-point, among the states within 0.1 eV of the edge.", "The moments are held in their order, which a real crystal may have lost at 300 K. Another order, even of nearly the same energy, can halve or double a heavy mass.", "Values are capped at 50 mₑ. A heavier mass is only rough, and the interpolation's noise can make it far too light.", "These masses can depend strongly on the U, and with the same U two codes differed by a quarter in one of our tests. Real carriers in such a crystal may hop as small polarons, which are left out.", "Coordinates of k are in the reciprocal axes of the conventional cell.", "The remaining notes are on the crystal's structure and ground state.", "In our tests on oxides of divalent Mn or Ni, the gap in r²SCAN with a U was mostly too narrow, by up to 1.8 eV.", "r²SCAN+U can choose the wrong magnetic order, or give one to a crystal that really has none."], "caution": "Some of these results are doubtful; see the notes after them.", "values": {"electron_mass_mₑ": "over 50", "electron_masses_by_direction_mₑ": {"along a": 43, "along b": "over 50", "along c": "over 50"}, "electron_density_of_states_mass_mₑ": 26, "effective_density_of_conduction_states_at_300_K_per_cm3": 3.4e+21, "conduction_bottom_at": "zone-boundary point k = (0.5, 0.5, 0)", "distance_to_the_next_conduction_band_of_its_spin_eV": 0.0, "hole_mass_mₑ": 10, "hole_masses_by_direction_mₑ": {"along b": 4.4, "along c": 27, "along a": 30}, "hole_density_of_states_mass_mₑ": 11, "effective_density_of_valence_states_at_300_K_per_cm3": 9e+20, "valence_top_at": "Γ", "distance_to_the_next_valence_band_of_its_spin_eV": 0.0}, "structure": {"cell": {"a": 6.965, "b": 7.249, "c": 10.301}, "sites": [["Y", "4c", 0.2395, 0.25, 0.1977], ["Ni", "4a", 0, 0, 0], ["H", "4c", 0.23, 0.25, 0.9264], ["H", "8d", 0.0235, 0.0485, 0.7622], ["S", "4c", 0.1205, 0.25, 0.5542], ["O", "4c", 0.0517, 0.25, 0.4171], ["O", "4c", 0.1268, 0.25, 0.9901], ["O", "4c", 0.4602, 0.25, 0.853], ["O", "8d", 0.0467, 0.5665, 0.8081], ["O", "8d", 0.2372, 0.082, 0.576]], "relaxed_in": "r²SCAN+U (U = 2.4 eV on Ni)", "starting_structure": "a measured one from the Crystallography Open Database"}, "ground_state": {"method": "r²SCAN+U", "program": "dft", "energy_above_hull_meV_per_atom": 0, "magnetic_order": "antiferromagnetic"}, "notes_on_the_results": {"notes": ["Electrons, whose edge lies at the zone-boundary point k = (0.5, 0.5, 0): 42.9 mₑ along a, 75 along b and 82 along c, with a harmonic mean of 61. Their density-of-states mass, with all bands and valleys, is 26.4 mₑ. Two bands of one spin meet at the edge, to within 5 meV."], "on_the_method": {"known_error": "We have no test on magnets or on bands as narrow as its electrons' and holes', whose masses depend strongly on the functional and the U, and whose real carriers often hop as small polarons."}}, "run_times": {"this_property": ["r²SCAN+U single point with band energies, 8 runs (52 atoms, 90 k-points, spin-polarised): from 33 s (bands at 1 k-point) to 2.6 min (bands at 160 k-points) on 16 vCPUs (AMD EPYC), summing to 15 min.", "BoltzTraP2, band interpolation and Boltzmann transport (52 atoms, 12 bands, 266 irreducible k-points): 5 s on 4 vCPUs (AMD EPYC).", "Together these used 4.0 vCPU-hours."]}}